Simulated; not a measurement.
{"formula": "CuScHfSe4", "space_group": "Imma", "property": "point defect", "of": {"defect": "N on Se's site", "site": ["Se", "8h", 0, 0.0066, 0.2494]}, "method": {"name": "HSE06 supercell at one k-point, with the atoms held where r²SCAN left them after a search in PBEsol, and corrected for its size", "program": "VASP 6.6.1, with our DFT code for the band gap and the permittivities, and pydefect 0.10.1 for the correction", "known_error": "Only two deep acceptors' levels were checked, which were 0.06 and 0.13 eV deeper than measured; those tests had no host whose gap r²SCAN closes."}, "notes": ["A shallow level's depth isn't the hybrid's own, since the model takes its mass and permittivity from the study in r²SCAN.", "The values leave out spin–orbit coupling.", "The remaining notes are on the crystal's structure and ground state.", "r²SCAN puts Cu's and Ag's filled d levels too high, so such a compound's gap is typically 0.6 to 1.1 eV too narrow, and can close."], "caution": "Some of these results are doubtful; see the notes after them.", "structure": {"cell": {"a": 7.692, "b": 7.707, "c": 10.906}, "sites": [["Cu", "4e", 0, 0.25, 0.6198], ["Sc", "4a", 0, 0, 0], ["Hf", "4c", 0.25, 0.25, 0.25], ["Se", "8h", 0, 0.0066, 0.2494], ["Se", "8i", 0.2443, 0.25, 0.0062]], "relaxed_in": "r²SCAN", "starting_structure": "a calculated one from the Alexandria database"}, "values": {"host_band_gap_eV": 0.59, "stable_charges": [0, -1], "transition_levels": [{"charges": "0/-1", "above_valence_band_eV": 0.0, "below_conduction_band_eV": 0.59, "kind": "shallow acceptor"}]}, "ground_state": {"method": "r²SCAN", "program": "our DFT code", "energy_above_hull_meV_per_atom": 0, "magnetic_order": "none"}, "notes_on_the_results": {"notes": ["Charges from +1 to −1 were calculated, in a supercell of 56 atoms whose images lie 10.9 Å apart. There, at one mean-value k-point, away from Γ, VASP relaxed twelve defect structures with PBEsol, and then, with r²SCAN, the best at each charge that the defect held. A relaxation stops, often at its first step in the second functional, once it is predicted to gain under 4 meV more in the first or 8 meV in the second, and that gain is counted. One that runs out of steps may have up to 50 meV left. The size correction (after Kumagai and Oba) uses a static permittivity of 19 to 32 by axis, from our DFT code's perturbation theory with r²SCAN. That functional gives this crystal next to no gap, so the permittivity is a rough one, from a coarse k-mesh that avoids the points of high symmetry. Of two sites it is on the one that is lowest at a charge of −1, by 0.21 eV in PBEsol. Its other charges were started only there, and on another site its levels may differ.", "VASP then ran HSE06 on two of the defect's structures and on the perfect cell, with the atoms held. Those are the states that were stable in r²SCAN or might become so, and the hybrid hasn't tested any other charge. The valence-band top is the perfect cell's highest level, moved by r²SCAN's step from its k-point to the true top, and the gap of 0.6 eV is HSE06's by our DFT code.", "As the Fermi level rises through the gap, the defect's charge goes from 0 to −1. (0/−1) is shallow: no deeper state of its hole was found, and a hydrogen-like model with a calculated band mass of 0.36 free-electron masses binds it by under 0.01 eV. No positive state was found to be stable in the gap.", "Counting from the valence-band top, the study from r²SCAN's energies, in the same gap, has (0/−1) shallow, under 0.01 eV from the valence-band top by a hydrogen-like model.", "At a charge of −1, it has 2 Hf at 2.00 Å and 1 Sc at 2.11 Å, where Se had 1 Cu at 2.44 Å, 2 Hf at 2.69 Å and 1 Sc at 2.72 Å (of which 1 Cu is now 3.86 Å away), and lies 0.8 Å off the site.", "In HSE06 some of the charge is in a band at a charge of 0, so that state is left out.", "These further numbers aren't settled. A state at a charge of 0 isn't counted, since some of the charge is in a band. If it is counted, then by HSE06's own states, at 0 and −1, (0/−1) lies 0.04 eV inside the valence band. The energy of so spread a hole depends on the cell. At its one k-point, the perfect crystal's highest filled level lies 0.22 eV below the valence-band top, and the hole gains up to 0.10 eV by exchange with itself.", "With so narrow a gap in r²SCAN the bands are far from parabolic, so the band mass is rough, and so is a shallow level's depth. Only the nearest neighbours are listed, so longer bonds may be left out.", "In r²SCAN the crystal's bands meet or nearly do, so its step to the valence-band top is rough."]}, "run_times": {"this_property": ["Our DFT code, r²SCAN single point (14 atoms, 3×3×3 k-mesh): 18 s on 4 vCPUs (Intel Xeon).", "Our DFT code, HSE06 single point, 2 runs (14 atoms, 48 k-points): 1.9 to 3.6 min each on 16 vCPUs (Intel Xeon).", "Our DFT code, HSE06 single point with band energies (14 atoms, 48 k-points, bands at 4 k-points): 4.6 min on 16 vCPUs (Intel Xeon).", "Our DFT code, r²SCAN single point with band energies (14 atoms, 4×4×4 k-mesh, bands at 4 k-points): 27 s on 4 vCPUs (Intel Xeon).", "Our DFT code, r²SCAN DFPT permittivity and Born charges with their ground state (14 atoms, 3×3×3 k-mesh): 7.3 min on 16 vCPUs (Intel Xeon).", "Our DFT code, r²SCAN DFPT Γ-point phonons with their ground state (14 atoms, 3×3×3 k-mesh): 34 min on 16 vCPUs (Intel Xeon).", "pydefect, finite-size charge corrections, 11 runs: 2 to 3 s each on 4 vCPUs, summing to 24 s.", "Its runs, timed or not, include those on the perfect crystal, and the semilocal search for the defect's structures."]}}